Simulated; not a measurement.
{"step": "Ir(acac)3* → Ir(acac)2* + acac*", "covered_by": "NH*, 10 in the cell, or 5.5 a nm²", "abbreviations": {"acac": "acetylacetonate, C5H7O2"}, "face": "Ir(211)", "about": "Part of a network of reactions for the thermal atomic layer deposition of Ir on itself. The slab was cut from the crystal at rev-vdW-DF2's lattice (a = 3.859 Å), and is 8.5 Å thick, with its lowest 50% of atoms held. It has (111) terraces three atoms wide, between (100) steps. In rev-vdW-DF2's tests of this slab with Cl, CO and an adatom, a finer k-mesh than the energies' moved an energy of adsorption by up to 0.008 eV (0.4%), a wider cell (where the site was the same) by 0.009 eV (0.5%), and more held layers by 0.02 eV (1.2%), where the percentages are of those energies' mean size.", "method": "Plane-wave PAW DFT in our DFT code. rev-vdW-DF2 made the structures and vibrations, from starts that learned potentials proposed, and r²SCAN+rVV10, optB88-vdW and RPBE are single points on those structures. optB88-vdW is close kin to rev-vdW-DF2, so their agreement shows little. RPBE has no dispersion, so it binds large fragments too weakly, to the slab and to each other. A star marks what is adsorbed. Energies are electronic, with no zero-point energy unless they say so. PET-MAD ran with D3 dispersion. The slab is Ir120, with its lowest 60 atoms held, in a cell of 1.82 nm² by 30 Å, with a dipole correction. Its k-mesh is 2×2 shifted for structures and 2×2 shifted for energies, which are extrapolated from a Gaussian smearing of 0.2 eV. Each energy had a search for lower electronic states. rev-vdW-DF2's also tested for a magnet, and the other methods have spin only where it found one. In a bond or a structure the slab's atoms are marked (s) and the layer's (l), and z is from the slab's highest atom under the layer alone. Atoms count as bonded within 1.22 times the sum of their covalent radii plus 0.1 Å, and hollows of different stacking aren't told apart. Wavenumbers are with the slab held still, so by the reduced mass the stretch of a bond to one of its atoms is too low, by up to about half where that atom is much the lighter. The layer is held still too, so the stretch of a heavy atom's bond to one of its light atoms can be several times too low. The layer's copies are spectators, and whatever the equation names is added to them. Every structure has that same count, which stay whole on the slab but are arranged anew, and its energy is taken against the layer alone, as its own search arranged it, which needn't be the lowest way. What is added can squeeze the spectators into the rest of a small cell, which can cost more than on a wide face at this coverage. Only a metal atom that is added, bare or in a complex, may bond to spectators, and not if one of its ligands is their like. Any other bond to one counts as another species, and so as another step. Whether such a layer would form, or last at a process's temperature, isn't tested here. Each reactant and product is at its lowest found, in a cell of its own with the whole layer. But Ir(acac)3* was sought by landing the free molecule, so a lower form may lie behind a barrier. A path may pass through such a form, and the values still count from the given one.", "the_layer_alone_in_rev-vdW-DF2": {"copies_by_their_bonds": {"N to 3 Ir": 6, "N to 2 Ir": 4}}, "search": "The learned potential PET-MAD began 32 scans, tried tops in 160 further arrangements of the spectators, and refined the lowest. DFT tried 3 of its lowest paths, and a lower one may exist. Moves between sites, of the spectators too, are taken to be faster than the step.", "known_errors": ["Against 15 barriers of small molecules on Ru, Rh, Ir and NiAl, derived from measurements (three are those of functionals that match molecular beams, one of them RPBE), the mean absolute error was 0.41 eV (46% of the mean size) in rev-vdW-DF2, 0.50 (55%) in r²SCAN+rVV10, 0.35 (39%) in optB88-vdW and 0.16 (18%) in RPBE. On average rev-vdW-DF2 put the 7 from the gas 0.56 eV (77%) too low, the 5 splittings on the surface 0.29 eV (31%) too low and the 3 recombinations 0.28 eV (22%) too high. In rev-vdW-DF2, 29 differences between them of over 0.2 eV (0.87 on average) were 58% off, and 86% had the right sign. So rev-vdW-DF2 missed our pass mark (0.2 eV and 25%, with differences under 50% off and 85% right in sign). RPBE met it. Trends between faces are barely tested. No measured case had a halogen, a precursor or a large ligand, or was on Mo or a silicide.", "In all 26 whole reactions that were checked against tabulated enthalpies (of metal halides, carbonyls and RuO₄), all four methods put the way from the gaseous precursor to the film too far uphill, by a mean 1.6 to 1.9 eV a molecule (47% to 57% of the mean size). Their spread doesn't show this error, and how it's shared among the steps is unknown.", "That check is of clean faces. Among spectators only two values were checked, water's binding among O on Ru and CO's barrier to burning among O on Rh (with 0.44 of a layer, against the measured 0.5), and the mean absolute error was 0.18 eV (20% of the mean size) in rev-vdW-DF2, 0.33 (37%) in r²SCAN+rVV10, 0.18 (21%) in optB88-vdW and 0.27 (30%) in RPBE. These are too few for a pass.", "A lower arrangement may exist. A fragment that is no step's reactant has seldom had such a start.", "Of 161 random states and tops on covered faces, a search twice as long from another seed found one lower by over 0.1 eV for 29 (18%), by 1.12 eV at most, and only a higher one for 25. It found one for 1 of the 2 that had none.", "In 14 random cases with no spin in the narrower cells, VASP's r²SCAN+rVV10 gave the saddles' heights over their two ends within 0.008 eV of this program's on average (1.0% of their mean size), and 0.04 eV at worst."], "outcome": "The top is a saddle that was converged on DFT's forces, with a negative curvature along its mode. DFT relaxations from its two sides gave the structures before and after it. Those could stop at 0.05 eV/Å, so either may be a shelf and no true minimum. It's the highest point of a path of several stages, not all of which DFT followed.", "top_above_the_reactants_eV": {"covered": {"rev-vdW-DF2": 1.97, "r²SCAN+rVV10": 2.15, "optB88-vdW": 1.8, "RPBE": 1.99, "range": "0.35 eV, 18% of their mean size (0.35 eV without RPBE)"}, "clean": {"rev-vdW-DF2": 1.22, "r²SCAN+rVV10": 1.22, "optB88-vdW": 1.21, "RPBE": 1.51}}, "top_above_the_free_molecule_eV": {"covered": {"rev-vdW-DF2": 0.67, "r²SCAN+rVV10": 0.12, "optB88-vdW": 0.38, "RPBE": 4.12, "range": "4.00 eV, 302% of their mean size (0.55 eV without RPBE)", "signs": "agree"}, "clean": {"rev-vdW-DF2": -2.01, "r²SCAN+rVV10": -2.77, "optB88-vdW": -2.12, "RPBE": 1.17}}, "rise_of_the_top_from_the_clean_face_eV": {"rev-vdW-DF2": 2.68, "r²SCAN+rVV10": 2.89, "optB88-vdW": 2.5, "RPBE": 2.95, "range": "0.45 eV, 16% of their mean size (0.39 eV without RPBE)", "signs": "agree"}, "rates": {"about": "By transition-state theory, at kT/h over the highest in free energy of the top and the two sides, with no tunnelling, diffusion or count of equivalent paths. Where two fragments meet, a constant is per site, and is to be multiplied by both coverages. The adsorbate's atoms vibrate harmonically on a rigid slab, with imaginary modes and those under 50 cm⁻¹ raised to that, which understates the entropy of what is loosely bound. They leave out the layer's own vibrations and the entropy of its arrangements. The products apart have no energy here, so no rise to them is counted.", "°C": [200, 300, 400], "forward": {"rev-vdW-DF2_zero_point_change_to_the_top_eV": -0.09, "rev-vdW-DF2_prefactor_over_the_top_at_300_°C_per_s": "5.4e+13", "log10_rate_constant_per_s": {"rev-vdW-DF2": [-6.5, -2.8, -0.3], "r²SCAN+rVV10": [-8.4, -4.4, -1.7], "optB88-vdW": [-4.7, -1.4, 1.0], "RPBE": [-6.7, -3.0, -0.4], "range": [3.7, 3.0, 2.7], "range_without_RPBE": [3.7, 3.0, 2.7]}}, "from_the_gas": {"about": "Of an ideal gas that is trapped at every collision, and then either leaves or takes this step, on 15 sites a nm². It assumes a free way to where the path begins, which may be a ready hole in the layer, so the real chance may be orders of magnitude lower.", "collisions_per_site_and_s_at_10_Pa": [3600.0, 3300.0, 3100.0], "log10_chance_per_collision_if_the_way_in_is_free": {"rev-vdW-DF2": [-14.4, -13.2, -12.3], "r²SCAN+rVV10": [-8.5, -8.3, -8.1], "optB88-vdW": [-11.3, -10.6, -10.1], "RPBE": [-51.2, -43.5, -38.1], "range": [42.7, 35.2, 30.0], "range_without_RPBE": [5.9, 4.9, 4.2]}}}, "in_rev-vdW-DF2": {"apart": {"Ir(acac)3*": "C to 1 Ir (×3); O to 1 Ir"}, "along_the_path": {"before": {"eV_against_the_top_on_the_structures_mesh": -1.48, "parting_Ir1–O15_Å": 2.01, "bonded": "Ir to 1 Ir; C to 1 Ir (×3)"}, "top": {"eV_against_the_top_on_the_structures_mesh": 0.0, "parting_Ir1–O15_Å": 2.74, "bonded": "Ir to 2 Ir; C to 1 Ir (×2)"}, "after": {"eV_against_the_top_on_the_structures_mesh": -0.19, "parting_Ir1–O15_Å": 3.46, "bonded": "Ir to 2 Ir; C to 1 Ir (×2)"}}, "at_the_top": {"bonds_to_the_slab_Å": {"Ir1–Ir(s)": [2.47, 2.96], "C8–Ir(s)": [2.14], "C22–Ir(s)": [2.35]}, "own_bonds_Å": {"C2–C6": 1.52, "C6–O7": 1.22, "C6–C8": 1.51, "C8–C10": 1.47, "C10–C11": 1.52, "C10–O15": 1.25, "C16–C20": 1.49, "Ir1–O21": 2.01, "C20–O21": 1.27, "C20–C22": 1.45, "C22–C24": 1.45, "C24–C25": 1.5, "Ir1–O29": 2.06, "C24–O29": 1.27, "C30–C34": 1.51, "Ir1–O35": 2.11, "C34–O35": 1.28, "C34–C36": 1.4, "C36–C38": 1.4, "C38–C39": 1.5, "Ir1–O43": 2.04, "C38–O43": 1.29}, "bader_charge_e": -0.25, "bader_charges_e": {"Ir1": 1.04, "C2": -0.01, "C6": 0.99, "O7": -1.12, "C8": -0.17, "C10": 0.85, "C11": -0.01, "O15": -1.11, "C16": -0.0, "C20": 0.78, "O21": -1.03, "C22": -0.12, "C24": 0.77, "C25": -0.0, "O29": -1.04, "C30": 0.02, "C34": 0.75, "O35": -1.05, "C36": -0.04, "C38": 0.74, "C39": -0.01, "O43": -1.06}, "work_function_eV": {"the_layer_alone": 3.87, "with_it": 3.55}, "wavenumbers_cm-1": "91i 38 44 49 60 63 70 76 86 94 101 107 112 123 124 129 135 141 157 162 169 181 187 198 199 200 209 221 237 251 258 260 271 281 291 303 382 402 431 437 451 459 486 496 534 544 553 594 601 611 617 651 676 681 763 776 842 899 903 906 927 934 941 943 977 978 981 993 997 1005 1009 1010 1017 1020 1026 1134 1153 1170 1188 1219 1259 1290 1311 1318 1321 1339 1344 1346 1362 1379 1391 1401 1409 1411 1414 1420 1423 1424 1427 1432 1434 1450 1467 1490 1510 1515 1530 1670 2733 2852 2909 2924 2926 2939 2952 2969 2980 2987 2992 3006 3007 3023 3033 3037 3046 3046 3059 3060 3107", "to_the_nearest_spectators_Å": ["H12–H(l) 1.95", "O15–H(l) 1.97", "H18–H(l) 2.04"], "structure_Å": "Ir1 0.00 0.00 2.29; C2 -0.43 -3.79 4.36; H3 0.02 -4.76 4.64; H4 0.29 -3.00 4.64; H5 -1.37 -3.66 4.90; C6 -0.66 -3.79 2.86; O7 -1.78 -3.89 2.39; C8 0.62 -3.92 2.06; H9 0.82 -5.01 2.14; C10 1.84 -3.19 2.44; C11 3.12 -3.97 2.64; H12 3.00 -5.02 2.36; H13 3.95 -3.51 2.08; H14 3.38 -3.91 3.71; O15 1.89 -1.95 2.65; C16 2.87 3.09 2.46; H17 3.22 3.49 1.48; H18 3.67 2.48 2.91; H19 2.66 3.96 3.10; C20 1.64 2.27 2.25; O21 1.74 1.01 2.36; C22 0.40 2.97 1.99; H23 0.58 4.04 1.88; C24 -0.79 2.69 2.77; C25 -1.71 3.76 3.27; H26 -1.38 4.04 4.29; H27 -2.73 3.36 3.35; H28 -1.69 4.66 2.65; O29 -1.08 1.52 3.16; C30 0.01 -0.44 6.64; H31 -0.79 -0.64 7.37; H32 0.82 -1.17 6.78; H33 0.44 0.55 6.84; C34 -0.48 -0.50 5.22; O35 0.43 -0.30 4.34; C36 -1.82 -0.79 4.96; H37 -2.47 -0.94 5.82; C38 -2.39 -1.02 3.69; C39 -3.80 -1.53 3.61; H40 -4.39 -0.94 2.89; H41 -3.75 -2.57 3.23; H42 -4.30 -1.53 4.58; O43 -1.81 -0.90 2.55; Ir(s) -0.32 1.89 0.04; Ir(s) 0.14 -0.84 -0.03; Ir(s) 0.67 -3.55 -0.05; H(l) 4.43 -5.56 1.16; H(l) 2.86 -1.58 0.97; H(l) 5.12 1.45 1.92"}}, "notes": ["On the clean face, the reactants are still whole on both sides of the saddle, so it only changes how they're bound.", "The two faces' tops are bound in unlike ways, so their difference includes a change of path.", "In RPBE the reactant lies above the free molecule at this structure, so barriers and rates from that state mean little there."], "run_times": ["a search for a fragment's layers with the learned potential PET-MAD (200 atoms): 4,865 s on 16 vCPUs (AMD EPYC).", "anneals by molecular dynamics, and relaxations with a learned potential, and not DFT (140 atoms): 32 s on one shared H100.", "relaxations with a learned potential, and not DFT (140 atoms): 1 s on one shared H100.", "rev-vdW-DF2 relaxation of a slab in our DFT code, 5 runs (140 atoms): 401 to 761 s each on 16 vCPUs (AMD EPYC, Intel Xeon).", "rev-vdW-DF2 single point on a slab in our DFT code, with a search for lower electronic states, 4 runs (140 to 183 atoms): 190 to 1,459 s each on 16 vCPUs (AMD EPYC, Intel Xeon).", "a search for a fragment's poses with the learned potential PET-MAD (163 atoms): 3,095 s on 16 vCPUs (AMD EPYC).", "a search for a step's saddles with the learned potential PET-MAD, 2 runs (163 to 183 atoms): 7,291 to 7,879 s each on 16 vCPUs (AMD EPYC, Intel Xeon).", "a search for a fragment's poses among spectators with the learned potential PET-MAD (183 atoms): 1,762 s on 16 vCPUs (Intel Xeon).", "a run of our DFT code that needed more memory, 9 runs (183 atoms): 301 to 6,239 s each on 16 vCPUs (AMD EPYC, Intel Xeon).", "rev-vdW-DF2 search for a saddle and its ends in our DFT code, with the learned potential PET-MAD choosing the steps (183 atoms): 7,597 s on 32 vCPUs (AMD EPYC).", "r²SCAN+rVV10 single point on a slab in our DFT code, with a search for lower electronic states, 2 runs (140 to 183 atoms): 368 to 408 s each on 16 vCPUs (AMD EPYC).", "optB88-vdW single point on a slab in our DFT code, with a search for lower electronic states, 2 runs (140 to 183 atoms): 133 to 210 s each on 16 vCPUs (AMD EPYC, Intel Xeon).", "RPBE single point on a slab in our DFT code, with a search for lower electronic states, 2 runs (140 to 183 atoms): 72 to 78 s each on 16 vCPUs (AMD EPYC).", "rev-vdW-DF2 force constants of an adsorbate by finite differences in our DFT code, 8 runs (183 atoms): 1,633 to 3,081 s each on 32 vCPUs (AMD EPYC, Intel Xeon)."]}